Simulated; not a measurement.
{"formula": "AgCuGa2Se4", "space_group": "I-4", "property": "point defect", "of": {"defect": "Cu on Ag's site"}, "method": {"name": "HSE06 supercell at one k-point, with the atoms held where r²SCAN left them after a search in PBEsol, and corrected for its size", "program": "VASP 6.6.1, with our DFT code for the band gap and the permittivities, and pydefect 0.10.1 for the correction"}, "notes": ["Charges from +2 to −2 were calculated, in a supercell of 48 atoms whose images lie 10.7 Å apart. There, at one mean-value k-point, away from Γ, VASP relaxed 14 defect structures with PBEsol, and then, with r²SCAN, the best at each charge that the defect held. A relaxation stops, often at its first step in the second functional, once it is predicted to gain under 4 meV more in the first or 8 meV in the second, and that gain is counted. One that runs out of steps may have up to 50 meV left. The size correction (after Kumagai and Oba) uses a static permittivity of 11.4 to 11.9 by axis.", "VASP then ran HSE06 on one of the defect's structures and on the perfect cell, with the atoms held. Those are the states that were stable in r²SCAN or might become so, with any other spin that lay lowest in PBEsol but that neither of the two could hold, and the hybrid hasn't tested any other charge. The valence-band top is the perfect cell's highest level, moved by r²SCAN's step from its k-point to the true top, and the gap of 1.3 eV is HSE06's by our DFT code.", "Where Cu has a partly filled d or f shell, its levels are less sure, since its structures and spins come from semilocal functionals, and a hybrid too can misplace such a shell.", "An electron that might trap itself beside it wasn't sought. Only the nearest neighbours are listed, so longer bonds may be left out.", "The remaining notes are on the crystal's structure and ground state.", "r²SCAN puts Cu's and Ag's filled d levels too high, so such a compound's gap is typically 0.6 to 1.1 eV too narrow, and can close."], "structure": {"cell": {"a": 5.785, "c": 11.144}, "sites": [["Ag", "2a", 0, 0, 0], ["Cu", "2c", 0, 0.5, 0.25], ["Ga", "2b", 0, 0, 0.5], ["Ga", "2d", 0, 0.5, 0.75], ["Se", "8g", 0.2352, 0.2361, 0.3682]], "relaxed_in": "r²SCAN", "starting_structure": "a calculated one from the Materials Project"}, "values": {"host_band_gap_eV": 1.31, "stable_charges": [0], "transition_levels": []}, "ground_state": {"method": "r²SCAN", "program": "our DFT code", "energy_above_hull_meV_per_atom": 11, "magnetic_order": "none"}, "notes_on_the_results": {"notes": ["The defect is neutral at every Fermi level, with no level found in the gap. No positive state was found to be stable in the gap. No negative state was found to be stable in the gap.", "Counting from the valence-band top, the study from r²SCAN's energies, in the same gap, has no level in the gap.", "At a charge of 0, it has 4 Se at 2.45 Å, where Ag had 4 Se at 2.61 Å."], "on_the_method": {"known_error": "This sort of defect wasn't checked systematically, but donors' levels deeper than 0.1 eV were 0.3 eV from measured ones on average, and anion vacancies' 0.5 eV."}}, "run_times": {"this_property": ["Our DFT code, r²SCAN single point (8 atoms, 4×4×4 k-mesh): 13 s on 4 vCPUs (Intel Xeon).", "Our DFT code, HSE06 single point with band energies (8 atoms, 75 k-points, bands at 1 k-point): 63 s on 16 vCPUs (Intel Xeon).", "Our DFT code, r²SCAN single point with band energies (8 atoms, 5×5×5 k-mesh, bands at 4 k-points): 13 s on 4 vCPUs (Intel Xeon).", "Our DFT code, r²SCAN DFPT Γ-point phonons, permittivity and Born charges with their ground state (8 atoms, 200 k-points, further k-points of its own for the field's response): 2.5 min on 16 vCPUs (AMD EPYC).", "pydefect, finite-size charge corrections, 11 runs: 1 to 2 s each on 4 vCPUs (AMD EPYC), summing to 20 s.", "Its runs, timed or not, include those on the perfect crystal, and the semilocal search for the defect's structures."]}}